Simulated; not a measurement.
{"formula": "Nd2(SO4)3", "space_group": "C2/c", "property": "elastic stiffness", "method": {"name": "r²SCAN, from the stresses under strains of about 1% with the atoms relaxed, at 0 K", "program": "our DFT code", "known_error": "In our tests of r²SCAN on semiconductors and insulators without moments, the bulk modulus was typically 6% from the measured one (167 crystals), and the shear modulus 4%, mostly too high (57)."}, "notes": ["The constants are the independent ones, in Voigt's notation, with x along a and y in the plane of a and b.", "The first three moduli are a polycrystal's, as Hill's means of Reuss's and Voigt's bounds, and they give the sound speeds and the Debye temperature. The hydrostatic bulk modulus is a single crystal's, in the limit of zero pressure. The minimum conductivity is Cahill's estimate of what vibrations alone would carry in the same solid fully disordered, at high temperature, and isn't the crystal's.", "An elastically stable crystal can still have unstable vibrations.", "With 4f held in the core, any softening from those electrons' order or their response to a strain is left out. In our tests on 19 such crystals of trivalent lanthanides, eight of them elements, the bulk modulus was typically 4% from the measured one.", "The remaining notes are on the crystal's structure and ground state.", "Nd is calculated as trivalent, with its 4f electrons held in the core, so their moment and levels are left out. Its PAW file is pslibrary's, regenerated with an added f projector that was set by agreement with VASP.", "The gap in r²SCAN is usually too narrow, but the 4f levels that are left out, above all Pr's and Tb's, can really lie inside a wide gap, and make the real one narrower still."], "caution": "The crystal's structure or ground state is in some doubt; see the notes after the results.", "values": {"bulk_modulus_GPa": 63.0, "shear_modulus_GPa": 32.6, "young_modulus_GPa": 83.3, "poisson_ratio": 0.28, "elastically_stable": true, "elastic_constants_GPa": {"C11": 139, "C12": 45.2, "C13": 15.9, "C22": 141, "C23": 42.2, "C33": 98.0, "C44": 20.2, "C55": 35.5, "C66": 28.4, "C15": 5.5, "C25": 8.2, "C35": -11.1, "C46": -4.4}, "density_g_per_cm3": 4.0, "hydrostatic_bulk_modulus_GPa": 61.0, "bulk_modulus_bounds_GPa": [61.0, 65.0], "shear_modulus_bounds_GPa": [30.0, 35.1], "universal_anisotropy_index": 0.93, "bulk_over_shear_modulus": 1.93, "young_moduli_along_x_y_z_GPa": [124, 109, 80.1], "linear_compressibilities_along_x_y_z_per_TPa": [5.29, 2.86, 8.24], "longitudinal_sound_speed_km_per_s": 5.16, "transverse_sound_speed_km_per_s": 2.85, "mean_sound_speed_km_per_s": 3.18, "debye_temperature_K": 392, "minimum_lattice_thermal_conductivity_W_per_m_K": 1.0}, "measured": ["Measured: density 3.96 g/cm³.", "Measured: density 4.07 g/cm³ (monoclinic, single crystal, X-ray density, X-ray diffraction)."], "structure": {"cell": {"a": 21.549, "b": 6.698, "c": 6.941, "beta": 106.97}, "sites": [["Nd", "8f", 0.1318, 0.1452, 0.1323], ["S", "4e", 0, 0.1668, 0.25], ["S", "8f", 0.1836, 0.3164, 0.6801], ["O", "8f", 0.0235, 0.2861, 0.1088], ["O", "8f", 0.0558, 0.036, 0.3561], ["O", "8f", 0.1476, 0.4968, 0.1272], ["O", "8f", 0.1525, 0.1893, 0.8047], ["O", "8f", 0.1775, 0.1939, 0.4974], ["O", "8f", 0.2489, 0.1471, 0.2091]], "relaxed_in": "r²SCAN", "starting_structure": "a measured one from the Crystallography Open Database"}, "ground_state": {"method": "r²SCAN", "program": "our DFT code", "energy_above_hull_meV_per_atom": 0, "magnetic_order_without_4f_moments": "none"}, "notes_on_the_results": {"notes": ["The remaining notes are on the crystal's structure and ground state.", "Learned potentials relaxed some other structures of this formula and put them higher, and DFT didn't calculate them, so one may still be lower."]}, "run_times": {"this_property": ["Our DFT code, r²SCAN relaxation in a fixed cell for the elastic constants, 9 runs (34 atoms, 36 k-points): from 17 s (4 steps) to 67 s (7 steps) on 16 vCPUs (AMD EPYC), summing to 5.5 min."]}}